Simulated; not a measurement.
{"formula": "Y4Ag3Au2", "space_group": "P-3m1", "property": "Mössbauer parameters", "of": {"nucleus": "197Au"}, "method": {"name": "r²SCAN", "program": "dft", "known_error": "Those of linear gold(I) were 11 to 38% too small, and those of square-planar gold(III) up to 1.9 mm/s off, most of all where the measured one is near zero."}, "notes": ["Spin–orbit coupling is left out, which can move the gradients at and beside Au. In our tests it moved some heavy elements' by next to nothing, and Bi's in Bi₂Se₃ by over half.", "The line was fitted to shifts from −1.47 to +2.45 mm/s, so one outside that range may be further off."], "values": {"sites": {"Au": {"isomer_shift_mm_per_s": null, "quadrupole_splitting_mm_per_s": 0.64, "Vzz_1e21_V_per_m2": 6.08, "asymmetry": 0, "Vzz_axis": "along c (along its bonds to Ag and Y)"}}}, "structure": {"cell": {"a": 4.94, "c": 9.717}, "sites": [["Y", "2c", 0, 0, 0.3356], ["Y", "2d", "1/3", "2/3", 0.1166], ["Ag", "1a", 0, 0, 0], ["Ag", "2d", "1/3", "2/3", 0.5012], ["Au", "2d", "1/3", "2/3", 0.8105]], "relaxed_in": "r²SCAN", "starting_structure": "a calculated one from the Alexandria database"}, "ground_state": {"method": "r²SCAN", "program": "dft", "energy_above_hull_meV_per_atom": 84, "magnetic_order": "none"}, "notes_on_the_results": {"notes": ["The parameters are for atoms at rest. Velocities are for the γ ray of 77.3 keV. The splitting has the sign of eQVzz, for the ground level's tabulated quadrupole moment Q of +547 mb (Stone, IAEA, INDC(NDS)-0833, 2021).", "At Au the isomer shift comes out as +6.58 mm/s.", "By Löwdin's projections in the DFT code, Au's d orbitals hold 9.57 electrons, and dxy + dx²−y² − (dxz + dyz)/2 − dz² is −0.01, with z along the axis of Vzz. These counts move charge from anions to cations, so they compare only between sites with like neighbours, and to about 0.03 electron. A positive imbalance makes Vzz more positive, but uneven p orbitals, which aren't counted, often outweigh it.", "The isomer shift is against a source in Pt, from the density at the nucleus by a straight line that is fitted to the measured shifts of 12 sites. It misses those by nearly a fifth of their range, so the shift isn't given as a value."]}, "run_times": {"this_property": ["r²SCAN single point with electric field gradients (9 atoms, 2,601 k-points): 1.9 min on 4 vCPUs (Intel Xeon).", "r²SCAN single point with electric field gradients on a coarser k-mesh as a check (9 atoms, 1,125 k-points): 50 s on 4 vCPUs (Intel Xeon).", "r²SCAN single point (9 atoms, 500 k-points): 28 s on 4 vCPUs (Intel Xeon).", "Together these used 13 vCPU-minutes."]}}